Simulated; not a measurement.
{"formula": "VMn", "space_group": "Pm-3m", "property": "magnetic ground state among collinear orders", "method": {"name": "r²SCAN", "program": "dft", "known_error": "On metals of V to Ni other than oxides and halides in our tests, it told rightly whether a magnet has a net moment or is an antiferromagnet in 82 of 96, made strong magnets' net moments 14% too large on average, and gave moments to 13 of 22 that have no magnetic order."}, "notes": ["The moments are spins alone, and a site's is that within a sphere whose radius is about 0.4 of its atom's shortest bond.", "Moments that are too large can reverse the polarisation's sign, as they do in iron.", "In our tests r²SCAN made most magnetic metals' net moments too large, a few by over half. A weak moment can be several times too large, and even a large one may not be real.", "r²SCAN's large moments on V made several metals' volumes over 5% too large in our tests."], "caution": "Some of these results are doubtful; see the notes after them.", "structure": {"cell": {"a": 2.975}, "sites": [["V", "1a", 0, 0, 0], ["Mn", "1b", 0.5, 0.5, 0.5]], "relaxed_in": "r²SCAN", "starting_structure": "a measured one from the Crystallography Open Database"}, "values": {"magnetic_order": "ferrimagnetic", "kind_of_order_is_decided_in_this_method": true, "net_moment_μB_per_formula_unit": 0.21, "magnetisation_T": 0.095, "site_moments_μB": {"V": -1.96, "Mn": 2.62}, "spin_polarisation_at_fermi_level_percent": -6, "list_of_orders": [{"order": "the ground state's order (spins opposed in all of the Mn–V pairs at 2.58 Å)", "energy_meV_per_magnetic_atom": 0}, {"order": "no moments", "energy_meV_per_magnetic_atom": 213}]}, "ground_state": {"method": "r²SCAN", "program": "dft", "energy_above_hull_meV_per_atom": 0}, "notes_on_the_results": {"notes": ["By their coarse meshes of k-points, the list's energies can be several meV off.", "The polarisation is averaged over about 0.1 eV, and is negative since it favours the minority spin.", "Its volume ends 8% larger than in the measured structure from which it began, which is beyond the usual error.", "Learned potentials relaxed some other structures of this formula and put them higher, and DFT didn't calculate them, so one may still be lower.", "Spins are opposed in all of the Mn–V pairs at 2.58 Å and in none of the Mn–Mn pairs at 2.97 Å.", "This is the lowest state found from 15 collinear starts. The list's distances and energies, per V or Mn atom, are from rougher runs with fewer k-points, on the structure relaxed from parallel spins. Some spins of a parallel start turned over by themselves, so there is no relaxed parallel state to compare with."]}}